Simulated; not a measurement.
{"formula": "Cs3Br2Cl", "space_group": "Immm", "property": "spin–orbit splittings at the band edges", "method": {"name": "r²SCAN with spin–orbit coupling", "program": "dft", "known_error": "In our tests on 11 semiconductors with no atom heavier than tellurium, r²SCAN's split-off energies were typically 5% under the measured ones (in Carrier and Wei, arXiv:cond-mat/0403409), while its gaps are usually too narrow, and its spin splittings have had only one test against measurement (Sakano et al., arXiv:1205.3005)."}, "notes": ["The bands, and so the gap, were made self-consistent with spin–orbit coupling, with no atom moved.", "The crystal has an inversion, which with time reversal keeps every level twofold, so no band's spins are split.", "The remaining notes are on the crystal's structure and ground state.", "The gap of a halide in r²SCAN+rVV10 is typically 25 to 35% too narrow, by our tests."], "caution": "Some of these results are doubtful; see the notes after them.", "values": {"r²SCAN_gap_without_the_coupling_eV": 5.05, "r²SCAN_gap_with_the_coupling_eV": 4.93, "valence_top_at": "Γ", "conduction_bottom_at": "Γ", "valence_spin_splitting_meV": 0, "valence_spin_splitting_coefficient_α_eV_Å": 0, "conduction_spin_splitting_meV": 0, "conduction_spin_splitting_coefficient_α_eV_Å": 0}, "structure": {"cell": {"a": 5.032, "b": 7.132, "c": 15.111}, "sites": [["Cs", "2a", 0, 0, 0], ["Cs", "4i", 0, 0, 0.3413], ["Br", "4j", 0.5, 0, 0.1692], ["Cl", "2d", 0.5, 0, 0.5]], "relaxed_in": "r²SCAN+rVV10", "starting_structure": "a calculated one from the Alexandria database"}, "ground_state": {"method": "r²SCAN+rVV10", "program": "dft", "energy_above_hull_meV_per_atom": 44, "magnetic_order": "none"}, "notes_on_the_results": {"notes": ["Without the coupling, the valence edge at Γ has three levels within 100 meV. With it, the second pair of levels there lies 54 meV lower than the first, and the third 181 meV lower. The closest fit to one threefold level has a split-off energy of 136 meV. That doesn't count as a value, since without the coupling another level lies only 12 meV beyond them, and may be among those pairs.", "Without the coupling, the conduction edge isn't a threefold level that lies clear of the other bands, so it gets no split-off energy."]}, "run_times": {"this_property": ["r²SCAN single point, 2 runs (6 atoms): 4 s (48 k-points) and 6 s (144 k-points) on 4 vCPUs (Intel Xeon).", "r²SCAN single point with band energies, 2 runs (6 atoms, 48 k-points): 7 s (bands at 11 k-points) and 11 s (bands at 42 k-points) on 4 vCPUs (Intel Xeon).", "r²SCAN+SOC single point with band energies (6 atoms, 48 k-points, with a search for the band edges over many further k-points): 14 s on 16 vCPUs (Intel Xeon).", "Together these used 5.6 vCPU-minutes."]}}